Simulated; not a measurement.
{"formula": "Ca3Au3Sn2", "space_group": "Cmcm", "property": "electric field gradients and quadrupole couplings", "method": {"name": "r²SCAN", "program": "dft", "known_error": "These runs use's own PAW data, which differ from the ground state's."}, "notes": ["The gradients are for atoms at rest. Vzz is the tensor's principal value of largest size. A coupling is the size of eQVzz/h, for the isotope's tabulated quadrupole moment Q (Stone, IAEA, INDC(NDS)-0833, 2021). A site's number counts its element's sites in the structure's order.", "Spin–orbit coupling is left out, which can move the gradients at and beside Au and Sn. In our tests it moved some heavy elements' by next to nothing, and Bi's in Bi₂Se₃ by over half."], "caution": "Some of these results are doubtful; see the notes after them.", "values": {"sites": {"Ca1": {"Vzz_1e21_V_per_m2": -1.74, "asymmetry": 0.56, "isotope": "43Ca", "quadrupole_coupling_size_MHz": 1.72, "highest_NQR_line_MHz": 0.357}, "Ca2": {"Vzz_1e21_V_per_m2": 1.48, "asymmetry": 0.5, "isotope": "43Ca", "quadrupole_coupling_size_MHz": 1.46, "highest_NQR_line_MHz": 0.304}, "Au1": {"Vzz_1e21_V_per_m2": 16.5, "asymmetry": 0.72, "Vzz_axis": "along a", "isotope": "197Au", "quadrupole_coupling_size_MHz": 219, "highest_NQR_line_MHz": 118}, "Au2": {"Vzz_1e21_V_per_m2": 17.7, "asymmetry": 0.14, "Vzz_axis": "at 86° to its shortest bond (to Sn)", "isotope": "197Au", "quadrupole_coupling_size_MHz": 234, "highest_NQR_line_MHz": 117}, "Sn": {"Vzz_1e21_V_per_m2": 10.6, "asymmetry": 0.17}}}, "structure": {"cell": {"a": 4.588, "b": 11.355, "c": 15.249}, "sites": [["Ca", "4c", 0, 0.1256, 0.25], ["Ca", "8f", 0, 0.4217, 0.1061], ["Au", "4c", 0, 0.8482, 0.25], ["Au", "8f", 0, 0.1101, 0.0415], ["Sn", "8f", 0, 0.2862, 0.5991]], "relaxed_in": "r²SCAN", "starting_structure": "a calculated one from the Alexandria database"}, "ground_state": {"method": "r²SCAN", "program": "dft", "energy_above_hull_meV_per_atom": 91, "magnetic_order": "none"}, "notes_on_the_results": {"notes": ["By Löwdin's projections in the DFT code, Au1's d orbitals hold 9.68 electrons, and dxy + dx²−y² − (dxz + dyz)/2 − dz² is −0.04, with z along the axis of Vzz; Au2's d orbitals hold 9.64 electrons, and dxy + dx²−y² − (dxz + dyz)/2 − dz² is −0.01, with z along the axis of Vzz. These counts move charge from anions to cations, so they compare only between sites with like neighbours, and to about 0.03 electron. A positive imbalance makes Vzz more positive, but uneven p orbitals, which aren't counted, often outweigh it.", "The gradient at Au1 and Au2 is less sure than the known error says. Those of linear gold(I) were 11 to 38% too small, and those of square-planar gold(III) up to 1.9 mm/s off, most of all where the measured one is near zero.", "At Ca1, Ca2 and Sn, a coarser mesh of k-points may change the gradient by up to a quarter, or by 0.04 × 10²¹ V/m² where it is small."]}, "run_times": {"this_property": ["r²SCAN single point with electric field gradients (16 atoms, 480 k-points): 3.2 min on 4 vCPUs (Intel Xeon).", "r²SCAN single point with electric field gradients on a coarser k-mesh as a check (16 atoms, 288 k-points): 2.8 min on 4 vCPUs (Intel Xeon).", "r²SCAN single point (16 atoms, 288 k-points): 39 s on 16 vCPUs (Intel Xeon).", "Together these used 35 vCPU-minutes."]}}